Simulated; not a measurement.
{"series": "Core levels of the products of the adsorption of the monoaminosilanes on bare W(110)", "what_changes": "the amino group", "about": "These values are gathered from the members' own records, and the series may have further members that aren't given here. A pair of members is compared in the methods that have both. The methods disagree on it if two put it in opposite orders, each by more than any stated margin, and it's otherwise too close to tell if one is within that margin. Signs are counted likewise. A percentage is null where the mean size is within the margin. Agreement between methods doesn't show that they're right.", "quantities": [{"quantity": "Si 2p3/2 binding energy from the Fermi level, in eV", "methods_and_checks": ["Plane-wave PAW DFT in VASP 6.6.1, as the difference of total energies with and without a core hole, corrected on a surface for the hole's periodic images. Each functional takes the same structure, which r²SCAN+rVV10 in our DFT code relaxed, mostly from a learned potential's proposal. Each element's binding energies are tied to one measured line, so the functionals' agreement on their size shows little, and it's their changes between members that test them. The runs have a frozen core, and on our test molecules r²SCAN's 2p shifts of Al, Si, P and S were on average 6 to 7% larger than all-electron PySCF's, by up to 0.6 eV, and some metals' were off by as large a share or more. A small shift whose initial- and final-state parts nearly cancel can be off by a larger one. A member with unlike atoms of an element gives the sort that its note names. Unless the quantity names an element, that atom can be of another element from one member to the next, as the one that binds comes first. Outside metals each face has its own zero, its vacuum level, so a change of binding energy between faces includes that of their potentials, and spectra wouldn't show it as it stands. Members can differ in their site and coverage, and their own records have the known errors."], "members": [{"member": "SiH3(NiPr2)", "note": "2p3/2 of Si in C6H16NSi, bonded to 3 H and N, and to 3 W of the surface; its sort is unchecked against measurements", "r²SCAN": 100.39, "RPBE": 100.41, "PBEsol": 100.41}, {"member": "SiH3(NSi2H6)", "note": "2p3/2 of Si in H8NSi3, bonded to 3 H and N, and to 2 W of the surface; its sort is unchecked against measurements", "r²SCAN": 100.5, "RPBE": 100.49, "PBEsol": 100.48}], "agreement": {"margin": 0.1, "all methods": {"on_each_member's_sign": {"agree": 2, "disagree": 0}, "on_each_pair's_order": {"agree": 0, "disagree": 0, "too_close_to_tell": 1}}, "RPBE against r²SCAN": {"on_each_member's_sign": {"agree": 2, "disagree": 0}, "on_each_pair's_order": {"agree": 0, "disagree": 0, "too_close_to_tell": 1}, "mean_difference": 0.005, "mean_absolute_difference_as_percent_of_the_mean_size": 0.0, "mean_absolute_difference_in_changes_between_members_as_percent_of_their_mean_size": 27.3}, "PBEsol against r²SCAN": {"on_each_member's_sign": {"agree": 2, "disagree": 0}, "on_each_pair's_order": {"agree": 0, "disagree": 0, "too_close_to_tell": 1}, "mean_difference": 0.0, "mean_absolute_difference_as_percent_of_the_mean_size": 0.0, "mean_absolute_difference_in_changes_between_members_as_percent_of_their_mean_size": 36.4}}}, {"quantity": "shift of the named atom's line from the free molecule's, in eV", "methods_and_checks": ["Plane-wave PAW DFT in VASP 6.6.1, as the difference of total energies with and without a core hole, corrected on a surface for the hole's periodic images. Each functional takes the same structure, which r²SCAN+rVV10 in our DFT code relaxed, mostly from a learned potential's proposal. Each element's binding energies are tied to one measured line, so the functionals' agreement on their size shows little, and it's their changes between members that test them. The runs have a frozen core, and on our test molecules r²SCAN's 2p shifts of Al, Si, P and S were on average 6 to 7% larger than all-electron PySCF's, by up to 0.6 eV, and some metals' were off by as large a share or more. A small shift whose initial- and final-state parts nearly cancel can be off by a larger one. A member with unlike atoms of an element gives the sort that its note names. Unless the quantity names an element, that atom can be of another element from one member to the next, as the one that binds comes first. Outside metals each face has its own zero, its vacuum level, so a change of binding energy between faces includes that of their potentials, and spectra wouldn't show it as it stands. Members can differ in their site and coverage, and their own records have the known errors."], "members": [{"member": "SiH3(NiPr2)", "note": "2p3/2 of Si in C6H16NSi, bonded to 3 H and N, and to 3 W of the surface; counted from free SiH3(NiPr2)'s Si bonded to 3 H and N; its sort is unchecked against measurements", "r²SCAN": -1.11, "RPBE": -1.26, "PBEsol": -1.06}, {"member": "SiH3(NSi2H6)", "note": "2p3/2 of Si in H8NSi3, bonded to 3 H and N, and to 2 W of the surface; counted from free SiH3(NSi2H6)'s Si bonded to 3 H and N; its sort is unchecked against measurements", "r²SCAN": -1.74, "RPBE": -1.91, "PBEsol": -1.71}], "agreement": {"margin": 0.1, "all methods": {"on_each_member's_sign": {"agree": 2, "disagree": 0}, "on_each_pair's_order": {"agree": 1, "disagree": 0}}, "RPBE against r²SCAN": {"on_each_member's_sign": {"agree": 2, "disagree": 0}, "on_each_pair's_order": {"agree": 1, "disagree": 0}, "mean_difference": -0.16, "mean_absolute_difference_as_percent_of_the_mean_size": 11.2, "mean_absolute_difference_in_changes_between_members_as_percent_of_their_mean_size": 3.2}, "PBEsol against r²SCAN": {"on_each_member's_sign": {"agree": 2, "disagree": 0}, "on_each_pair's_order": {"agree": 1, "disagree": 0}, "mean_difference": 0.04, "mean_absolute_difference_as_percent_of_the_mean_size": 2.8, "mean_absolute_difference_in_changes_between_members_as_percent_of_their_mean_size": 3.2}}}, {"quantity": "N 1s binding energy from the Fermi level, in eV", "methods_and_checks": ["Plane-wave PAW DFT in VASP 6.6.1, as the difference of total energies with and without a core hole, corrected on a surface for the hole's periodic images. Each functional takes the same structure, which r²SCAN+rVV10 in our DFT code relaxed, mostly from a learned potential's proposal. Each element's binding energies are tied to one measured line, so the functionals' agreement on their size shows little, and it's their changes between members that test them. The runs have a frozen core, and on our test molecules r²SCAN's 2p shifts of Al, Si, P and S were on average 6 to 7% larger than all-electron PySCF's, by up to 0.6 eV, and some metals' were off by as large a share or more. A small shift whose initial- and final-state parts nearly cancel can be off by a larger one. A member with unlike atoms of an element gives the sort that its note names. Unless the quantity names an element, that atom can be of another element from one member to the next, as the one that binds comes first. Outside metals each face has its own zero, its vacuum level, so a change of binding energy between faces includes that of their potentials, and spectra wouldn't show it as it stands. Members can differ in their site and coverage, and their own records have the known errors."], "members": [{"member": "SiH3(NiPr2)", "note": "1s of N in C6H16NSi, bonded to 2 C and Si, and to W of the surface; its sort is unchecked against measurements", "r²SCAN": 398.54, "RPBE": 398.61, "PBEsol": 398.75}, {"member": "SiH3(NSi2H6)", "note": "1s of N in H8NSi3, bonded to 3 Si, and to W of the surface; its sort is unchecked against measurements", "r²SCAN": 397.37, "RPBE": 397.4, "PBEsol": 397.58}], "agreement": {"margin": 0.1, "all methods": {"on_each_member's_sign": {"agree": 2, "disagree": 0}, "on_each_pair's_order": {"agree": 1, "disagree": 0}}, "RPBE against r²SCAN": {"on_each_member's_sign": {"agree": 2, "disagree": 0}, "on_each_pair's_order": {"agree": 1, "disagree": 0}, "mean_difference": 0.05, "mean_absolute_difference_as_percent_of_the_mean_size": 0.0, "mean_absolute_difference_in_changes_between_members_as_percent_of_their_mean_size": 3.4}, "PBEsol against r²SCAN": {"on_each_member's_sign": {"agree": 2, "disagree": 0}, "on_each_pair's_order": {"agree": 1, "disagree": 0}, "mean_difference": 0.21, "mean_absolute_difference_as_percent_of_the_mean_size": 0.1, "mean_absolute_difference_in_changes_between_members_as_percent_of_their_mean_size": 0.0}}}, {"quantity": "shift from the substrate's own line, of a surface atom that the species has changed, in eV", "methods_and_checks": ["Plane-wave PAW DFT in VASP 6.6.1, as the difference of total energies with and without a core hole, corrected on a surface for the hole's periodic images. Each functional takes the same structure, which r²SCAN+rVV10 in our DFT code relaxed, mostly from a learned potential's proposal. Each element's binding energies are tied to one measured line, so the functionals' agreement on their size shows little, and it's their changes between members that test them. The runs have a frozen core, and on our test molecules r²SCAN's 2p shifts of Al, Si, P and S were on average 6 to 7% larger than all-electron PySCF's, by up to 0.6 eV, and some metals' were off by as large a share or more. A small shift whose initial- and final-state parts nearly cancel can be off by a larger one. A member with unlike atoms of an element gives the sort that its note names. Unless the quantity names an element, that atom can be of another element from one member to the next, as the one that binds comes first. Outside metals each face has its own zero, its vacuum level, so a change of binding energy between faces includes that of their potentials, and spectra wouldn't show it as it stands. Members can differ in their site and coverage, and their own records have the known errors."], "members": [{"member": "SiH3(NiPr2)", "note": "4f7/2 of surface W bonded to H and 10 W, and to C of the species; its sort is unchecked against measurements", "r²SCAN": -0.17, "RPBE": -0.16, "PBEsol": -0.16}, {"member": "SiH3(NSi2H6)", "note": "4f7/2 of surface W bonded to 10 W, and to N of the species; its sort is unchecked against measurements", "r²SCAN": -0.07, "RPBE": -0.08, "PBEsol": -0.07}], "agreement": {"margin": 0.1, "all methods": {"on_each_member's_sign": {"agree": 1, "disagree": 0, "too_close_to_tell": 1}, "on_each_pair's_order": {"agree": 0, "disagree": 0, "too_close_to_tell": 1}}, "RPBE against r²SCAN": {"on_each_member's_sign": {"agree": 1, "disagree": 0, "too_close_to_tell": 1}, "on_each_pair's_order": {"agree": 0, "disagree": 0, "too_close_to_tell": 1}, "mean_difference": 0.0, "mean_absolute_difference_as_percent_of_the_mean_size": 8.3, "mean_absolute_difference_in_changes_between_members_as_percent_of_their_mean_size": null}, "PBEsol against r²SCAN": {"on_each_member's_sign": {"agree": 1, "disagree": 0, "too_close_to_tell": 1}, "on_each_pair's_order": {"agree": 0, "disagree": 0, "too_close_to_tell": 1}, "mean_difference": 0.005, "mean_absolute_difference_as_percent_of_the_mean_size": 4.2, "mean_absolute_difference_in_changes_between_members_as_percent_of_their_mean_size": null}}}]}